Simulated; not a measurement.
{"formula": "Sn6SbTe3Se2", "space_group": "C2/m", "property": "orbital make-up of the electronic states", "method": {"name": "r²SCAN+rVV10, with Löwdin's projections of the states", "program": "our DFT code", "known_error": "In our tests on 61 crystals, our DFT code and VASP agreed within 0.05 eV on a centre and 1 point on a share nine times in ten, but another choice of orbitals often changes a share by 10 to 60% of itself, and typically moves a centre by 0.1 eV, or by 0.3 for an early metal's d and 0.7 for a metal's p."}, "notes": ["Our DFT code projects the states on free atoms' orbitals, made orthogonal by Löwdin's method, and our own script averages over energy, so counts and shares are approximate.", "A shell's centre is the mean energy of the middle 80% of its filled states, over all its element's atoms, and its marks are the means around their 10% and 90% points. Its count includes its share of the bonds, so a formally empty shell has one too.", "Energies are from the Fermi level, and states are counted down to −17 eV. A shell may have gaps between its marks, so its centre is a mean and needn't be a level. Weight in a distant band can pull a mark far out, and the centre too.", "Densities of states are of both spins, and are converged to about 5%, except beside narrow peaks and in dips. Those at the Fermi level are averaged over about 0.1 eV, so beside a steep edge they take in its tail.", "The rest of the states lies in shells that aren't named, such as most elements' outer s, or in no orbital, as between the atoms.", "These states are calculated without spin–orbit coupling, which would split Sb 5p, Se 4p, Sn 5p and Te 5p."], "values": {"filled_shells": {"Sn 5s": {"electrons_per_atom": 1.8, "centre_eV": -6.3, "lower_mark_eV": -9.4, "upper_mark_eV": -1.1}, "Sn 5p": {"electrons_per_atom": 2.0, "centre_eV": null, "lower_mark_eV": null, "upper_mark_eV": -1.0}, "Sb 5s": {"electrons_per_atom": 1.6, "centre_eV": -9.3, "lower_mark_eV": -10.4, "upper_mark_eV": -4.8}, "Sb 5p": {"electrons_per_atom": 3.5, "centre_eV": -2.93, "lower_mark_eV": -7.5, "upper_mark_eV": -0.5}, "Te 5s": {"electrons_per_atom": 1.8, "centre_eV": -11.48, "lower_mark_eV": -12.3, "upper_mark_eV": -7.3}, "Te 5p": {"electrons_per_atom": 4.3, "centre_eV": -3.02, "lower_mark_eV": -6.6, "upper_mark_eV": -1.0}, "Se 4p": {"electrons_per_atom": 4.5, "centre_eV": -3.28, "lower_mark_eV": -6.5, "upper_mark_eV": -1.2}}, "states_at_the_fermi_level_per_eV_per_atom": 0.34, "mean_states_per_eV_per_atom_in_ranges_from_the_fermi_level": {"−1.5 to 0 eV": 0.44, "−0.3 to 0 eV": 0.36, "0 to 0.3 eV": 0.26, "0 to 1.5 eV": 0.3}, "shares_at_the_fermi_level_percent": {"Sn 5p": 24, "Te 5p": 23, "Sn 5s": 22, "Sb 5p": 16, "Se 4p": 10, "Te 5s": 2, "the rest": 3}, "states_at_the_fermi_level_per_eV_per_atom_of_its_element": {"Sn 5s": 0.15, "Sn 5p": 0.16, "Sb 5s": 0.02, "Sb 5p": 0.66, "Te 5s": 0.021, "Te 5p": 0.31, "Se 4p": 0.2}}, "structure": {"cell": {"a": 7.548, "b": 13.09, "c": 7.544, "beta": 109.35}, "sites": [["Sn", "4i", 0.2544, 0, 0.7612], ["Sn", "8j", 0.2455, 0.1678, 0.234], ["Sb", "2a", 0, 0, 0], ["Te", "2d", 0, 0.5, 0.5], ["Te", "4h", 0, 0.162, 0.5], ["Se", "4g", 0, 0.3311, 0]], "relaxed_in": "r²SCAN+rVV10", "starting_structure": "a calculated one from the Alexandria database"}, "ground_state": {"method": "r²SCAN+rVV10", "program": "our DFT code", "energy_above_hull_meV_per_atom": 39, "magnetic_order": "none"}, "notes_on_the_results": {"notes": ["Part of Sn 5p lies far down, among the s bands, which pull its lower mark down to −11.0 eV, and can pull its centre too, which comes out at −3.88 eV, so neither is given as a value.", "Within 1.5 eV of the Fermi level the density of states, per eV and atom and averaged over about 0.1 eV, is highest (0.67) at the upper end of that range. Within 1.5 eV of the Fermi level it is lowest (0.006) at +0.55 eV."]}, "run_times": {"this_property": ["Our DFT code, r²SCAN+rVV10 single point with density of states (12 atoms, 180 k-points, 1,089-point k-mesh for the density of states): 67 s on 16 vCPUs (AMD EPYC)."]}}